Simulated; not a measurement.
{"formula": "Sc3RuGaAl2Ge2", "space_group": "Amm2", "property": "optical response and colour of a metal", "method": {"name": "r²SCAN", "program": "dft", "known_error": "In our tests on 21 metals, its reflectance near 633 nm missed the measured one by 4 percentage points in the median, but by 19 to 28 in copper, TiN and AuAl₂, and in an earlier test by 38 in VN."}, "notes": ["The spectrum is that of independent particles, without local fields or spin–orbit coupling. The free electrons' damping isn't calculated, but taken as 0.1 eV. The transitions between bands are smeared by 0.1 eV, and their lifetimes, which would smooth peaks and dips, are left out.", "A reflectance is a flat surface's at normal incidence, and the colour is that of its mirror reflection in daylight. They and ε are means over polarisations. The film is free-standing and has that mean ε, and the sunlight is AM1.5G. The sphere is far smaller than the wavelength, and a value for a range is a mean over photon energy. The dip is the lowest clear local minimum from 390 to 750 nm, and its place is only rough.", "The lowest plasmon is taken as the first energy at which ε₁ rises through zero with an ε₂ under 2, or under 5 if that zero is sharp. The strongest peak of energy loss can lie far higher. Over 8 eV ε₁ often grazes zero, so the plasmon can be many eV wide, and another zero could have counted. Its energy hasn't been tested against measurement."], "values": {"unscreened_plasma_energy_of_free_electrons_eV": 2.04, "least_unscreened_plasma_energy_over_polarisations_eV": 1.78, "polarisation_of_plasmon_and_onset": "along a", "lowest_plasmon_eV": 16.24, "interband_onset_eV": null, "reflectance_percent": {"450 nm": 52, "550 nm": 45, "633 nm": 49, "650 nm": 49}, "permittivity_at_633_nm": {"ε1": 11, "ε2": 20}, "dip_in_reflectance": {"wavelength_nm": 550, "reflectance_percent": 45}, "interband_ε2": {"0.5 eV": 16, "0.75 eV": 20, "1 eV": 25, "1.25 eV": 20, "1.5 eV": 18, "2 eV": 20, "3 eV": 21, "5 eV": 11}, "colour_CIELAB": {"L*": 74, "a*": 3, "b*": -5, "C*": 6}, "sunlight_absorbed_by_an_opaque_piece_percent": 50, "daylight_through_a_10_nm_film_percent": 23, "width_of_hyperbolic_range_eV": 0.0, "absorption_of_a_small_sphere_in_water_um2_per_um3": {"400 to 700 nm": 9.1, "700 to 1350 nm": 3.8}, "mean_interband_ε2_from_800_to_2500_nm": 20}, "structure": {"cell": {"a": 4.084, "b": 11.486, "c": 6.668}, "sites": [["Sc", "2a", 0, 0, 0], ["Sc", "4d", 0, 0.2089, 0.3713], ["Ru", "2a", 0, 0, 0.5858], ["Ga", "2b", 0.5, 0, 0.344], ["Al", "4e", 0.5, 0.1161, 0.6994], ["Ge", "4e", 0.5, 0.1681, 0.0801]], "relaxed_in": "r²SCAN", "starting_structure": "a calculated one from the Open Quantum Materials Database"}, "ground_state": {"method": "r²SCAN", "program": "dft", "energy_above_hull_meV_per_atom": 14, "magnetic_order": "none"}, "notes_on_the_results": {"notes": ["The free electrons' plasma energy is 2.04 eV (2.5 along a, 1.8 along b and 1.8 along c). The plasmon is given for light polarised along a, where the crystal conducts best. That polarisation's ε₁ first rises through zero at 0.50 eV, but with an ε₂ of 24 that is too damped to count as a plasmon. The lowest zero that is sharp, or has little loss, is the plasmon at 16.24 eV.", "Up to 8 eV, the mean ε₂ of the transitions between bands has local peaks of 26 at 1.0 eV, 21 at 1.8 eV and 24 at 2.7 eV. For light polarised along a, the ε₂ of the transitions between bands is already over 1 at 0.3 eV, the lowest energy that is looked at, so no onset is given. A clear window, in which it stays under 1 just above the plasmon, is looked for only where the plasmon lies under 5 eV.", "The absorption of a small sphere of it in water has no strong, clear peak between 0.5 and 5 eV, but rises to 50 μm² per μm³ by 5 eV. The sphere's plasmon needs ε₁ near −3.5 and a small ε₂.", "From 3.34 eV to 3.69 eV, ε₁ is negative for one polarisation and positive for another, and that is the widest of several such stretches. But to count as hyperbolic it has to be larger in size than ε₂ in both, and no such range is 0.05 eV wide. Within that stretch it comes nearest at 3.52 eV, where ε is 1.4 + 16i along a, −1.8 + 18i along b and −1.8 + 19i along c."]}, "run_times": {"this_property": ["r²SCAN single point with independent-particle optics (9 atoms, 384 k-points, 192-point k-mesh for the optics, 116 bands, k·p interpolation between the k-points): 95 s on 4 vCPUs (AMD EPYC)."]}}